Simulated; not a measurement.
{"formula": "Sr2Sb2O5", "space_group": "Pnma", "property": "band gap under pressure", "method": {"name": "r²SCAN, from cells of slightly less and more volume with the shape and atoms relaxed, at 0 K", "program": "dft", "known_error": "In our tests of r²SCAN on nine mostly stiff crystals without moments, the gap's dE/d ln V was on average 1.0 eV from the measured one and its dE/dP 7 meV per GPa, though a soft crystal's error per GPa can be many times that."}, "notes": ["The slopes leave out spin–orbit coupling, which can change them.", "The remaining notes are on the crystal's structure and ground state.", "The gap in r²SCAN is typically 20 to 30% too narrow, by our tests."], "structure": {"cell": {"a": 14.174, "b": 6.091, "c": 7.637}, "sites": [["Sr", "4c", 0.0616, 0.25, 0.1245], ["Sr", "4c", 0.0702, 0.25, 0.6261], ["Sb", "4c", 0.3154, 0.25, 0.3777], ["Sb", "4c", 0.3207, 0.25, 0.8765], ["O", "4c", 0.2724, 0.25, 0.6286], ["O", "8d", 0.0864, 0.5181, 0.3693], ["O", "8d", 0.0915, 0.5183, 0.8806]], "relaxed_in": "r²SCAN", "starting_structure": "a guess, made by putting other elements into another crystal's structure, and relaxing or resizing it with learned potentials"}, "values": {"gap_slope_with_pressure_meV_per_GPa": -36.0, "gap_slope_with_log_volume_eV": 1.6, "least_direct_gap_slope_with_log_volume_eV": 1.48, "hydrostatic_bulk_modulus_GPa": 44.3}, "ground_state": {"method": "r²SCAN", "program": "dft", "energy_above_hull_meV_per_atom": 0, "band_gap_eV": 2.57, "band_gap_with_spin_orbit_eV": 2.57, "magnetic_order": "none"}, "notes_on_the_results": {"notes": ["With 2% less and more volume (steps of 0.02 in ln V), and the shape and atoms relaxed, the pressure changes by +0.97 and −0.81 GPa, which is a bulk modulus of 44.3 GPa. Each 1% of volume changes a by 0.59%, b by 0.09% and c by 0.31%.", "The r²SCAN gap changes by −30 meV when squeezed and by +34 meV when stretched, so dE/d ln V is 1.60 eV and dE/dP is −36.0 meV per GPa.", "The least direct gap changes by −28 meV when squeezed and by +31 meV when stretched, so its dE/d ln V is 1.48 eV and its dE/dP is −33.3 meV per GPa."]}, "run_times": {"this_property": ["r²SCAN relaxation in a fixed cell, 8 runs (36 atoms, 60 k-points): from 17 s (3 steps) to 84 s (5 steps) on 16 vCPUs, summing to 5.2 min.", "r²SCAN single point with band energies, 3 runs (36 atoms, 18 k-points, bands at 36 k-points): 17 to 21 s each on 16 vCPUs (AMD EPYC), summing to 55 s.", "Together these used 97 vCPU-minutes."]}}